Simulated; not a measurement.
{"formula": "Ca12MgAg5", "space_group": "Immm", "property": "barrier to an atom's migration", "of": {"atom": "Ca", "mechanism": "vacancy", "path": "the easiest"}, "method": {"name": "r²SCAN in a supercell, on paths from nudged elastic bands in the learned potential PET-MAD", "program": "The DFT code, with UPET 0.3.1 and ASE 3.30 for the paths", "known_error": "For vacancies in eight pure metals in our tests, plain r²SCAN missed measured barriers by 0.12 eV on average."}, "notes": ["The barrier is the least energy, above the lowest form of one isolated vacancy, at which the hops that were found join into an endless path. The energy to make the vacancy, its binding to other defects, and zero-point motion are left out.", "The supercell has 72 atoms and repeats every 14.3 Å, with the crystal's lattice held. The vacancy is neutral, since the crystal is a metal.", "The potential's own figures come from structures that the learned potential PET-MAD relaxed and DFT didn't. The potential was trained on r²SCAN.", "The limiting hop is that of DFT's path, and needn't be the one that sets the potential's own barrier.", "An element's sites are numbered in the order in which the structure lists them.", "The search follows a limited number of forms and hops, and can miss a lower path.", "Fixed settings of the search for hops, unless a run says otherwise: BFGS relaxes the defect's forms to 0.015 eV/Å or for 150 steps, whichever comes first. Each hop is first relaxed halfway along, in up to 5 of the roomiest ways past the atoms in between. Only hops that may bear on a barrier, and a few more, get a band, by one of those ways. Another way gets one only if its middle lies below that band's top, so a lower way can be missed. A band starts with 5 to 9 images between its ends, and has springs of 1 eV/Å² and the improved tangent. FIRE moves it to 0.3 eV/Å or for 25 steps, and then, with its top image climbing and looser limits for the others, to 0.04 eV/Å or for 80 steps. A band that passes a resting place is split there. A top image that hasn't settled is then moved on its own, by BFGS. A hop is given up if its ends relax to other places, if over 0.12 eV/Å is left on its top image, or if an atom jumps over 2.2 Å between images. In a larger cell BFGS relaxes each form and saddle to 0.01 eV/Å or for 110 steps, with a saddle kept from moving along its unstable mode, or along its band if none is found. It counts as lost there if its fastest atom's distance to one of its 4 nearest neighbours changes by over 0.3 Å. Any band still running 120 minutes into the search is stopped, and so is any relaxation at 180 minutes.", "Fixed settings of the denser bands in PET-MAD: up to 12 hops that still have no saddle, and may decide the easiest path or the barrier that was asked for, get such bands from two starts, and keep the lower. Those have 7 to 35 images between their ends, whatever number the run has set, and springs of 5 eV/Å². FIRE moves them whole for up to 250 steps, and only then do their top images climb, by BFGS. They are given up 220 minutes into the search, and in this potential the search's other two limits on time are 180 minutes longer than usual.", "Fixed settings of DFT's correction of a hop: it takes up to 10 quasi-Newton steps, which start from the potential's force constants and move no atom over 0.2 Å. They end once the next is predicted to change the energy by under 0.02 eV, or 0.06 after the last that is allowed, and that change is added. A saddle whose first forces reach 0.15 eV/Å (rms) is also tested by a step off it, if any step is left."], "caution": "Some of these results are doubtful; see the notes after them.", "structure": {"cell": {"a": 9.967, "b": 10.224, "c": 11.36}, "sites": [["Ca", "8l", 0, 0.1918, 0.2662], ["Ca", "8m", 0.3045, 0, 0.1699], ["Ca", "8n", 0.2172, 0.3191, 0], ["Mg", "2a", 0, 0, 0], ["Ag", "2c", 0.5, 0.5, 0], ["Ag", "4h", 0, 0.3475, 0.5], ["Ag", "4j", 0.5, 0, 0.3753]], "relaxed_in": "r²SCAN", "starting_structure": "a calculated one from the Alexandria database"}, "values": {"barrier_eV": 0.46, "path_crosses_the_crystal": "along c", "hops_calculated_in_DFT": [{"between": "Ca1 and Ca2", "length_Å": 3.78, "saddle_above_the_lowest_form_eV": 0.37}, {"between": "Ca1 and Ca3", "length_Å": 3.87, "saddle_above_the_lowest_form_eV": 0.37}, {"between": "Ca2 and Ca2", "length_Å": 3.86, "direction": "along c", "saddle_above_the_lowest_form_eV": 0.46}, {"between": "Ca1 and Ca3", "length_Å": 3.94, "saddle_above_the_lowest_form_eV": 0.47}, {"between": "Ca3 and Ca3", "length_Å": 3.7, "direction": "along b", "saddle_above_the_lowest_form_eV": 0.52}], "energy_above_the_lowest_form_eV": {"Ca1": 0.0, "Ca2": 0.16}, "neighbours_of_the_moving_atom": {"at_the_limiting_saddle": "2 Ag at 2.97 Å and 1 Mg at 3.35 Å", "nearest_other_atom_there": "Ca at 3.62 Å", "nearest_Ag_there_had_they_not_moved": "2.40 Å", "nearest_Ag_when_it_is_on_its_lattice_site": "3 at 3.04 to 3.16 Å"}, "by_the_learned_potential_alone": {"barrier_without_size_correction_eV": 0.45, "energies_along_the_limiting_hop_without_size_correction_eV": [0.13, 0.21, 0.34, 0.36, 0.33, 0.21, 0.13], "limiting_hop_bows_by_Å": 0.0}}, "ground_state": {"method": "r²SCAN", "program": "dft", "energy_above_hull_meV_per_atom": 19, "magnetic_order": "none"}, "notes_on_the_results": {"notes": ["As the potential relaxes it in this supercell, without DFT, the vacancy is lowest at Ca1. It is 0.13 eV higher at Ca2 and 0.25 eV higher at Ca3.", "For the lowest vacancy and 1 of the other saddles, DFT's energy is that of a structure which the potential relaxed and DFT didn't, since DFT's forces on it were already small. Only hops between Ca's own sites were tried, though in an alloy a path through another element's may be lower.", "The barrier isn't corrected for the strain between the defect and its periodic copies, which is often worth 0.1 eV. The potential's correction, from a cell of 288 atoms (20.4 Å), wasn't applied, since not every form and saddle could be followed into that cell.", "On the potential's vacancy and saddle, r²SCAN found forces of 0.07 eV/Å (rms). Relaxing the saddle in r²SCAN moved atoms by up to 0.12 Å. That took 1 step for the saddle.", "Of 16 candidate hops, the potential has a finished band for 8. With no correction for the cell's size, it has the limiting hop's top at 0.36 eV. The lowest hops that this calculation left to the potential are one from Ca1 to Ca1, of 3.92 Å along b, with its top at 0.33 eV; one from Ca1 to Ca2, of 3.78 Å, at 0.68 eV; one from Ca2 to Ca2, of 3.90 Å along a, at 0.71 eV. Those with no finished band include one from Ca2 to Ca3, of 3.89 Å, whose roughly relaxed middle lies at 1.05 eV.", "Joining hops into one network in all three directions takes 0.47 eV, by a calculation that rests partly on structures which only the potential relaxed.", "In the supercell the potential has 0.45 eV for the saddle that limits its own easiest path, and on the same structures, with no atom moved, a second potential, PET-OMat, has 0.31 eV."]}, "run_times": {"this_property": ["The learned potential PET-MAD, relaxations and nudged elastic bands for a vacancy's hops, then single points of the smaller cell in PET-OMat (71 atoms, at least 8 paths, minima and saddles relaxed again with 287 atoms): 8.7 min on 16 vCPUs (AMD EPYC).", "The learned potential PET-MAD, finite-difference Hessian to precondition DFT's steps, 7 runs (71 atoms): 58 to 63 s each on 4 vCPUs (AMD EPYC), summing to 7.2 min.", "r²SCAN single point, 13 runs (71 atoms, 3×3×3 k-mesh): 62 s to 2.9 min each on 16 vCPUs, summing to 19 min.", "Together these used 8.0 vCPU-hours."]}}